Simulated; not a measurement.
{"formula": "Ti2Fe2Ni2GaAl", "space_group": "P-4m2", "property": "altermagnetism and spin splitting", "method": {"name": "r²SCAN", "program": "The DFT code and BoltzTraP2 26.3.1", "known_error": "Its classing of a given order agreed with a second analysis for all 137 antiferromagnets in our tests, and r²SCAN overstated the largest splitting by 40% in the one metal that we set against photoemission (Yang et al., arXiv:2405.12575)."}, "notes": ["The remaining notes are on the crystal's structure and ground state.", "r²SCAN puts the magnetic metals Cr, Fe and Co too low in energy beside many of their compounds, so one that has been made can seem unstable, most of all where that element is among its competing phases.", "r²SCAN can give a metal moments that are too large, or that the real one lacks, and can choose the wrong order."], "structure": {"cell": {"a": 4.139, "c": 5.84}, "sites": [["Ti", "1a", 0, 0, 0], ["Ti", "1c", 0.5, 0.5, 0.5], ["Fe", "2g", 0, 0.5, 0.2501], ["Ni", "2g", 0, 0.5, 0.7479], ["Ga", "1b", 0.5, 0.5, 0], ["Al", "1d", 0, 0, 0.5]], "relaxed_in": "r²SCAN", "starting_structure": "a calculated one from the Open Quantum Materials Database"}, "values": {"is_altermagnet": true, "largest_spin_moment_within_a_sphere_μB": 1.61, "wave_type": "d", "mean_splitting_in_the_top_1_eV_of_filled_states_eV": 0.029, "mean_splitting_in_the_bottom_1_eV_of_empty_states_eV": 0.02, "largest_splitting_in_those_filled_states_eV": 0.119, "largest_spin_polarisation_of_a_current_percent": null, "is_clearly_below_other_sorts_of_order": false, "best_other_order_less_best_altermagnet_meV_per_magnetic_atom": 0.1}, "ground_state": {"method": "r²SCAN", "program": "dft", "energy_above_hull_meV_per_atom": 27, "magnetic_order": "antiferromagnetic"}, "notes_on_the_results": {"notes": ["In the calculated order, spins are opposed in 2/3 of the Fe–Fe pairs at 4.14 Å and in none at 5.85 Å. The real crystal's pattern can be another.", "It is an altermagnet, of d-wave type. No translation or inversion takes one spin's atoms to the other's, but a fourfold rotoinversion does. So the two spins' bands are split, with a sign that changes across two surfaces through Γ. Of the orders that were searched, the best that isn't an altermagnet lies within 4 meV per Fe of it, which is too close to rank. That compares the best order of each sort on the structure and k-points of the search's rougher runs, and so leaves out what each gains by relaxing. The two oppose about the same shares of the near pairs of spins, so a list of orders by those shares may show them as one. An order that alternates from cell to cell is no altermagnet. For each of the 5 distinct ways to double the cell, the one that is most like this order was also run, with no atom moved from this order's own relaxed structure. The lowest of those, which alternates across the (110) planes, lies within 4 meV per Fe of it, which is too close to rank. The energy that is given for the best other order counts the lowest of the doubled cells too.", "The splittings leave out spin–orbit coupling, and are between each band and the same band of the other spin at its k-point. A mean splitting is over a mesh of 1,009 k-points that is skewed to keep off the planes where symmetry allows no splitting. The largest splitting found in the top 1 eV of the filled states is 0.12 eV, between −0.72 and −0.60 eV from the Fermi level, at a point near k = (0.36, 0, 0.5). Bands are paired in order of energy, which understates a splitting where they cross. By BoltzTraP2, at 300 K and with one relaxation time for both spins, a current is polarised by 2% at most, which is less than the k-mesh resolves. Here k is in the reciprocal axes of the conventional cell."]}, "run_times": {"this_property": ["r²SCAN single point with band energies (8 atoms, 864 k-points, bands at 504 k-points, spin-polarised): 61 s on 16 vCPUs (Intel Xeon).", "BoltzTraP2, band interpolation and Boltzmann transport for one spin (8 atoms, 6 bands, 324 irreducible k-points): 5 s on 16 vCPUs (AMD EPYC).", "r²SCAN single point (8 atoms, 512 k-points, spin-polarised): 52 s on 4 vCPUs (AMD EPYC).", "r²SCAN single point, 5 runs (16 atoms, 256 k-points, spin-polarised): 24 to 47 s each on 16 vCPUs (AMD EPYC), summing to 2.8 min.", "Together these used 66 vCPU-minutes."]}}